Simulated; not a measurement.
{"material": "amorphous SiO₂/largely crystalline HfO₂ with an oxide layer of 75% U and 25% Yb", "family": "dipole layers between amorphous silica and largely crystalline hafnia", "design": {"dopant": "U", "codopant": "Yb", "share": 25}, "added_cations_1e14_per_cm2": {"U": 5.44, "Yb": 1.81}, "method": "Learned potentials made this structure. NEP89 quenched the two films, and PET-MAD relaxed them, and then, with every mass set to 25 u, melted the middle of the stack at 5000 K, held it at 3200 K for 4.5 ps, cooled it to 1400 K in 9 ps and then to 100 K, and relaxed it. r²SCAN in VASP at 420 eV (PAW, Γ point, dipole correction) then relaxed it for up to 12 steps, towards 0.12 eV/Å. Atoms tagged 0 stayed where the potentials put them, and those tagged 2 moved as one body. A threshold shift is the vacuum step of a blank, which is the same stack with a layer of HfO₂, less this stack's. The learned potential is poor for open 4f shells, so it melted Lu in place of Yb, and only the DFT relaxation tells the two apart. There Yb is trivalent, with its 4f electrons held in the core, so their levels are left out of the gap. Our DFT code has no PAW file of Eu, Gd or Yb with 4f in the core, so VASP calculated these cells. The undoped ones are our DFT code's.", "check_against_measurements": "This method missed its check: for six elements, differences between mean shifts were 0.32 V off, where 0.25 was allowed and predicting no change gives 0.44. That supports a large change's direction, and not its size. The other quantities are unchecked. No measured shift was compared for U. No measured shift was compared for Yb.", "limits": "There is no silicon channel, gate metal or fixed charge, and the layer was put at the interface by hand. The potentials have no explicit long-range electrostatics. PET-MAD's energies favour large dipoles more than r²SCAN's do, so it probably exaggerates differences between layers. The slab's free faces can set its gap. The melt's height is fixed by an assumed volume for each oxide, which the added thickness mostly repeats.", "note": "This is one small glass. Its step scatters from glass to glass by 0.6 to 1.2 V, depending on the layer, so only the mean of many is a prediction. A state's shares are of its weight inside VASP's PAW spheres, and another division would give other shares.", "zero_of_the_shifts": "The blank only adds HfO₂ to HfO₂, which should shift nothing, yet its vacuum step lies 0.26 ± 0.05 V from that of the stack with no layer, for an unknown cause. So the zero of these shifts is unsure by about that much, and those from the blank were mostly more negative than the measured ones. This layer's mean shift is negative from the blank and positive from the stack with no layer, so the calculation doesn't show which way it moves a threshold.", "threshold_shift_of_all_cells_V": {"mean": -0.079, "standard_error": 0.065, "cells": 127, "mean_from_the_stack_with_no_layer": 0.186}, "r2SCAN": {"vacuum_step_hafnia_less_silica_eV": -0.585, "slab_gap_eV": 1.03, "highest_filled_state_shares": {"O": 0.94, "Si": 0.0, "Hf": 0.06, "U": 0.0, "Yb": 0.0}, "lowest_empty_state_shares": {"O": 0.02, "Si": 0.0, "Hf": 0.0, "U": 0.98, "Yb": 0.0}, "threshold_shift_V": -0.908, "largest_force_left_eV_per_angstrom": 0.542, "dopants": {"U": {"effective_coordination_number": 4.53, "oxygen_bond_angstrom": 2.027, "share_of_its_oxygens_on_Si": 0.3, "share_of_its_oxygens_on_Hf": 0.44}, "Yb": {"effective_coordination_number": 4.55, "oxygen_bond_angstrom": 2.157, "share_of_its_oxygens_on_Si": 0.82, "share_of_its_oxygens_on_Hf": 0.09}}, "Si_O_Si_bridges": 41, "oxygens_on_one_Si": 14, "O_O_bonds": 0}, "HSE06_on_that_structure": {"slab_gap_eV": 2.35}, "structure_from_the_learned_potentials": {"cell_angstrom": [10.5, 10.5, 30.0], "elements": "O Si Si O O Si Si O O Si O O Si O O O O O Si O O O O O O O O O Si O O Si O O O Si Si O O O Si O O O Si O O Si O O Si Si Si O Si O O O O Si O O Si Si Si O Si Si O O O O Hf Hf O Hf Hf O O O Hf Hf O O O O O O O O O O Hf O O O Hf Hf Hf O O O O O O Hf O Hf O O O O O O O O O Hf Hf Hf O O O Hf O O O Hf O O Hf Hf Hf O O Hf O O Hf O O Hf O Hf O O O O O U O O O O O O O U O O Yb O O O U U U O O Yb O O U", "tags": "10001011111010010011000010101010111011110000100001011100011010100010011012111211221212221212222112122111222112121122222121111112121121222211112211111111111111111111111111111", "positions_angstrom": [[9.986, 10.439, 9.888], [2.773, 7.508, 6.001], [5.548, 6.995, 6.805], [3.584, 1.217, 7.746], [1.979, 1.394, 9.843], [3.217, 6.475, 8.511], [10.387, 4.766, 10.491], [3.505, 2.383, 14.648], [1.139, 8.55, 9.713], [3.09, 0.966, 15.281], [1.064, 3.672, 10.407], [2.497, 7.604, 7.601], [8.235, 9.5, 14.269], [8.548, 8.969, 5.843], [0.393, 4.509, 6.58], [5.734, 5.08, 16.785], [6.854, 7.806, 7.317], [10.115, 5.268, 8.943], [3.408, 0.96, 9.295], [5.616, 6.029, 11.573], [9.142, 8.653, 8.414], [6.147, 5.694, 6.044], [2.276, 0.732, 5.614], [8.913, 0.657, 7.38], [2.746, 2.331, 12.07], [10.33, 0.14, 5.236], [4.078, 10.296, 15.769], [8.212, 4.478, 7.287], [1.439, 2.262, 11.114], [4.796, 1.503, 5.464], [9.0, 4.139, 11.056], [2.027, 4.667, 6.533], [3.199, 7.171, 9.964], [0.249, 1.736, 12.004], [4.692, 1.926, 9.799], [0.05, 9.358, 8.834], [5.213, 3.512, 9.452], [2.049, 0.164, 14.263], [8.15, 7.154, 12.211], [1.38, 6.874, 13.978], [6.69, 4.342, 6.744], [7.545, 0.778, 5.12], [4.416, 7.71, 5.849], [2.776, 3.269, 6.124], [2.617, 8.645, 10.365], [5.593, 3.934, 7.886], [2.401, 5.958, 5.566], [9.656, 5.201, 7.395], [9.346, 6.672, 6.784], [8.36, 2.436, 9.161], [8.824, 0.057, 5.848], [3.11, 3.251, 13.336], [1.571, 5.721, 12.836], [10.033, 1.425, 15.28], [1.202, 10.078, 5.941], [2.55, 5.073, 8.022], [4.798, 6.534, 8.165], [0.409, 5.778, 11.676], [4.101, 4.474, 10.152], [6.364, 1.635, 5.877], [6.493, 3.634, 10.413], [6.475, 1.238, 7.459], [7.96, 2.999, 10.644], [3.366, 1.736, 6.231], [7.773, 1.135, 8.442], [0.888, 9.844, 7.532], [4.292, 5.168, 11.652], [8.456, 7.984, 7.109], [6.737, 3.186, 5.632], [2.996, 6.02, 12.126], [7.146, 0.121, 9.611], [1.851, 8.677, 5.348], [4.62, 3.886, 20.74], [4.609, 2.222, 24.454], [1.87, 8.681, 15.975], [7.979, 3.409, 20.686], [7.514, 8.846, 17.079], [2.858, 1.074, 24.878], [7.814, 1.73, 11.641], [7.334, 2.825, 16.016], [2.856, 10.14, 23.351], [6.361, 10.138, 23.349], [3.28, 2.3, 20.762], [4.608, 3.475, 22.873], [9.526, 7.039, 20.892], [6.361, 8.765, 24.819], [9.859, 8.764, 24.831], [8.12, 8.727, 22.868], [0.313, 6.413, 18.376], [2.856, 6.326, 24.88], [6.385, 10.252, 21.135], [4.609, 0.751, 23.064], [9.856, 4.884, 23.355], [8.108, 6.003, 23.06], [6.36, 1.073, 24.877], [9.827, 8.148, 16.28], [8.143, 10.278, 20.145], [4.608, 7.473, 24.451], [2.271, 5.935, 19.272], [1.1, 8.727, 22.868], [8.111, 3.477, 22.871], [8.097, 10.363, 15.659], [5.588, 8.432, 17.319], [5.844, 2.363, 20.279], [1.108, 0.754, 23.062], [2.855, 4.886, 23.358], [4.607, 6.0, 23.065], [1.303, 3.159, 20.844], [9.884, 4.113, 21.083], [6.36, 3.515, 24.826], [9.812, 9.566, 13.823], [8.111, 0.754, 23.059], [1.843, 9.466, 18.636], [7.439, 0.178, 18.098], [1.107, 3.476, 22.875], [2.854, 8.766, 24.819], [6.358, 6.325, 24.878], [8.111, 2.221, 24.453], [6.358, 4.887, 23.355], [0.903, 2.208, 18.015], [4.61, 8.725, 22.868], [8.516, 1.678, 20.001], [3.46, 7.276, 18.13], [3.53, 9.288, 17.586], [5.801, 8.779, 11.318], [7.989, 4.602, 18.985], [9.906, 9.924, 21.103], [8.11, 7.473, 24.451], [2.099, 1.267, 16.581], [9.854, 3.513, 24.829], [8.465, 1.516, 16.948], [1.293, 9.227, 20.533], [1.105, 7.474, 24.452], [10.218, 0.346, 17.515], [9.855, 6.321, 24.88], [9.859, 10.135, 23.353], [9.858, 1.07, 24.88], [1.106, 6.001, 23.064], [4.604, 0.706, 20.582], [6.583, 6.915, 19.714], [0.851, 1.527, 19.815], [5.406, 6.521, 18.178], [2.858, 3.516, 24.83], [1.108, 2.22, 24.457], [7.011, 5.489, 14.307], [7.525, 9.947, 12.902], [6.418, 4.669, 21.289], [2.907, 10.14, 21.243], [3.622, 9.905, 9.75], [0.621, 6.703, 16.273], [4.874, 7.638, 13.869], [4.91, 0.561, 12.712], [4.398, 0.031, 18.799], [9.5, 5.245, 15.748], [7.532, 8.176, 14.89], [4.427, 4.062, 12.851], [1.86, 7.352, 20.493], [7.586, 4.872, 16.114], [9.678, 2.944, 17.576], [1.542, 3.921, 18.949], [9.46, 0.23, 11.824], [2.55, 8.905, 11.924], [7.65, 6.741, 17.37], [8.556, 8.645, 18.875], [6.542, 7.244, 13.005], [0.41, 10.29, 15.684], [8.618, 6.539, 19.405], [1.959, 5.507, 16.498], [2.675, 4.783, 21.172], [2.915, 8.57, 13.886], [4.269, 5.132, 19.186], [1.821, 4.259, 13.562], [5.99, 0.183, 11.311]]}, "structure_after_r2SCAN": {"cell_angstrom": [10.5, 10.5, 30.0], "elements": "O Si Si O O Si Si O O Si O O Si O O O O O Si O O O O O O O O O Si O O Si O O O Si Si O O O Si O O O Si O O Si O O Si Si Si O Si O O O O Si O O Si Si Si O Si Si O O O O Hf Hf O Hf Hf O O O Hf Hf O O O O O O O O O O Hf O O O Hf Hf Hf O O O O O O Hf O Hf O O O O O O O O O Hf Hf Hf O O O Hf O O O Hf O O Hf Hf Hf O O Hf O O Hf O O Hf O Hf O O O O O U O O O O O O O U O O Yb O O O U U U O O Yb O O U", "tags": "10001011111010010011000010101010111011110000100001011100011010100010011012111211221212221212222112122111222112121122222121111112121121222211112211111111111111111111111111111", "positions_angstrom": [[9.998, 10.469, 9.855], [2.773, 7.508, 6.001], [5.548, 6.995, 6.805], [3.584, 1.217, 7.746], [1.984, 1.415, 9.834], [3.217, 6.475, 8.511], [10.403, 4.807, 10.49], [3.57, 2.508, 14.583], [1.153, 8.572, 9.714], [3.104, 1.099, 15.175], [1.081, 3.716, 10.389], [2.497, 7.604, 7.601], [8.196, 9.803, 14.266], [8.548, 8.969, 5.843], [0.393, 4.509, 6.58], [5.882, 5.311, 16.756], [6.854, 7.806, 7.317], [10.115, 5.268, 8.943], [3.421, 1.002, 9.298], [5.692, 6.11, 11.649], [9.142, 8.653, 8.414], [6.147, 5.694, 6.044], [2.276, 0.732, 5.614], [8.913, 0.657, 7.38], [2.727, 2.389, 12.061], [10.33, 0.14, 5.236], [4.08, 10.384, 15.579], [8.212, 4.478, 7.287], [1.44, 2.303, 11.085], [4.796, 1.503, 5.464], [9.018, 4.179, 11.055], [2.027, 4.667, 6.533], [3.221, 7.21, 9.953], [0.22, 1.767, 11.924], [4.679, 2.005, 9.813], [0.05, 9.358, 8.834], [5.21, 3.584, 9.452], [2.033, 0.312, 14.179], [8.202, 7.323, 12.275], [1.422, 7.004, 13.936], [6.69, 4.342, 6.744], [7.545, 0.778, 5.12], [4.416, 7.71, 5.849], [2.776, 3.269, 6.124], [2.637, 8.681, 10.357], [5.593, 3.934, 7.886], [2.401, 5.958, 5.566], [9.656, 5.201, 7.395], [9.346, 6.672, 6.784], [8.346, 2.449, 9.159], [8.824, 0.057, 5.848], [3.131, 3.353, 13.278], [1.606, 5.829, 12.809], [10.192, 1.696, 15.166], [1.202, 10.078, 5.941], [2.55, 5.073, 8.022], [4.798, 6.534, 8.165], [0.442, 5.84, 11.652], [4.126, 4.595, 10.131], [6.364, 1.635, 5.877], [6.506, 3.756, 10.375], [6.475, 1.238, 7.459], [7.945, 3.077, 10.617], [3.366, 1.736, 6.231], [7.773, 1.135, 8.442], [0.888, 9.844, 7.532], [4.34, 5.279, 11.631], [8.456, 7.984, 7.109], [6.737, 3.186, 5.632], [3.039, 6.113, 12.115], [7.165, 0.131, 9.638], [1.851, 8.677, 5.348], [4.668, 4.129, 20.458], [4.64, 2.549, 24.106], [1.866, 8.82, 15.858], [7.954, 3.645, 20.372], [7.634, 9.034, 16.982], [2.888, 1.401, 24.53], [7.732, 1.827, 11.623], [7.28, 3.054, 16.102], [2.886, 10.467, 23.002], [6.392, 10.465, 23.0], [3.287, 2.58, 20.452], [4.639, 3.802, 22.524], [9.896, 7.558, 20.723], [6.391, 9.092, 24.47], [9.89, 9.091, 24.482], [8.15, 9.054, 22.519], [0.223, 6.711, 18.226], [2.887, 6.653, 24.531], [6.403, 10.557, 20.854], [4.639, 1.078, 22.715], [9.887, 5.212, 23.006], [8.139, 6.33, 22.711], [6.39, 1.4, 24.529], [9.832, 8.598, 16.208], [8.176, 10.528, 19.936], [4.639, 7.8, 24.102], [2.432, 6.189, 18.965], [1.131, 9.054, 22.519], [8.142, 3.804, 22.522], [8.125, 10.711, 15.628], [5.722, 8.63, 17.185], [5.899, 2.612, 20.052], [1.138, 1.081, 22.713], [2.886, 5.213, 23.009], [4.638, 6.327, 22.716], [1.399, 3.468, 20.524], [9.813, 4.569, 20.724], [6.391, 3.842, 24.477], [9.762, 9.843, 13.779], [8.141, 1.081, 22.71], [1.862, 9.676, 18.409], [7.361, 0.253, 18.021], [1.138, 3.803, 22.526], [2.885, 9.093, 24.47], [6.389, 6.652, 24.529], [8.141, 2.548, 24.104], [6.389, 5.214, 23.006], [0.88, 2.602, 17.693], [4.64, 9.052, 22.519], [8.435, 1.978, 19.387], [3.686, 7.584, 18.08], [3.594, 9.5, 17.451], [5.83, 8.799, 11.37], [8.005, 4.882, 18.715], [9.965, 10.332, 20.819], [8.141, 7.8, 24.102], [2.145, 1.44, 16.481], [9.885, 3.84, 24.48], [8.383, 1.749, 17.127], [1.296, 9.365, 20.3], [1.136, 7.801, 24.103], [10.149, 0.687, 17.432], [9.886, 6.648, 24.531], [9.889, 10.462, 23.004], [9.889, 1.397, 24.531], [1.137, 6.328, 22.715], [4.603, 0.964, 20.327], [6.787, 7.173, 19.656], [0.772, 1.954, 19.476], [5.596, 6.792, 18.087], [2.889, 3.842, 24.482], [1.138, 2.547, 24.108], [7.202, 5.672, 14.466], [7.447, 10.118, 12.881], [6.481, 4.94, 20.945], [2.894, 10.41, 20.913], [3.667, 9.951, 9.773], [0.623, 6.982, 16.159], [4.896, 7.664, 13.938], [4.776, 0.463, 12.689], [4.433, 0.348, 18.536], [9.718, 5.626, 15.612], [7.534, 8.465, 14.882], [4.457, 4.124, 12.775], [2.014, 7.558, 20.218], [7.779, 5.004, 16.271], [9.639, 3.348, 17.25], [1.597, 4.244, 18.635], [9.369, 0.32, 11.75], [2.561, 8.954, 11.913], [7.792, 6.947, 17.271], [8.64, 8.839, 18.827], [6.589, 7.331, 13.095], [0.375, 10.511, 15.608], [8.792, 6.766, 19.498], [2.159, 5.992, 16.634], [2.751, 5.055, 20.855], [3.005, 8.725, 13.869], [4.382, 5.372, 18.93], [1.859, 4.369, 13.545], [5.946, 0.207, 11.307]]}, "run_times": ["melt and quench of 2 cells with the learned potential PET-MAD, 64 runs (173 atoms): 2,969 to 5,810 s each on 4 vCPUs (AMD EPYC, Intel Xeon).", "r²SCAN relaxation in VASP, 127 runs (173 atoms): 1,730 to 6,597 s each on 16 vCPUs (AMD EPYC, Intel Xeon).", "HSE06 single point in VASP, 4 runs (173 atoms): 1,782 to 3,195 s each on 16 vCPUs (AMD EPYC, Intel Xeon).", "r²SCAN relaxation in VASP, with no result as it passed its time limit: 24,004 s on 16 vCPUs (Intel Xeon)."]}